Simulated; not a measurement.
{"formula": "NiCrTe4", "space_group": "P2/m", "property": "relaxed structure and formation energy", "method": {"name": "r²SCAN+rVV10", "program": "dft", "known_error": "On layered crystals in our tests, it missed measured formation enthalpies by 0.08 eV per atom and volumes by 1.9% on average. Its competing phases and elements may have used any of our builds. Put on one zero, their energies agreed within 0.13 meV per atom in nine of ten, but about one magnetic run in fifty ended in another state."}, "notes": ["A learned potential took the relaxation's first steps, and DFT finished it. No distortion of lower symmetry was looked for, except any that an order of spins or orbitals brings, so the crystal may be unstable against one.", "The values with spin–orbit coupling rest on a further run, with no atom moved and the spins started along c. All the others leave it out.", "The hull is built from a list of measured and predicted phases of these elements, in the same method. Most of those were relaxed by a learned potential and then loosely by DFT, which in a few left the potential's cell as it was.", "In our tests the cohesive energies of 22 transition metals missed by 0.4 eV per atom on average, and a compound carries its elements' errors in proportion.", "The states at the Fermi level are averaged over about 0.1 eV.", "A label such as Te1 counts that element's sites, in the structure's order.", "Our list of phases has no other structure of this formula, so none was compared.", "r²SCAN+rVV10 can give a metal moments that are too large, or that the real one lacks, and can choose the wrong order."], "values": {"formation_energy_eV_per_atom": -0.291, "energy_above_hull_meV_per_atom": 23, "cohesive_energy_eV_per_atom": 3.4, "band_gap_eV": 0.0, "states_at_fermi_level_per_eV_per_atom": 0.34, "unenhanced_sommerfeld_coefficient_mJ_per_K2_per_mol_of_atoms": 0.79, "density_g_per_cm3": 7.0, "volume_Å3_per_atom": 24.55, "magnetic_order": "antiferromagnetic", "kind_of_order_is_decided_in_this_method": true, "net_moment_μB_per_formula_unit": 0.0, "formation_energy_with_spin_orbit_eV_per_atom": -0.294, "band_gap_with_spin_orbit_eV": 0.0, "states_at_fermi_level_with_spin_orbit_per_eV_per_atom": 0.3, "dimensions_of_bonding": 2, "is_polar": false, "nearest_neighbours_Å": {"Ni–Te": 2.56, "Cr–Te": 2.67}, "neighbours": {"Ni": "6 Te (4 at 2.56 and 2 at 2.67 Å) [NiTe₆ octahedron, angles 80 to 100°]", "Cr": "6 Te (2 at 2.67 and 4 at 2.70 Å) [CrTe₆ octahedron, angles 85 to 95°]", "Te1": "1 Ni at 2.67 Å and 2 Cr at 2.70 Å", "Te2": "2 Ni at 2.56 Å and 1 Cr at 2.67 Å"}, "shortest_distances_of_other_pairs_Å": {"Ni–Cr": 3.87, "Ni–Ni": 3.9, "Cr–Cr": 3.9}, "lowest_mixture_of_other_formulas": [{"formula": "NiTe2", "space_group": "P-3m1", "share_of_atoms": 0.5, "formation_energy_eV_per_atom": -0.245, "structure_is_from": "the Materials Project"}, {"formula": "Cr5Te8", "space_group": "C2/m", "share_of_atoms": 0.433, "formation_energy_eV_per_atom": -0.442, "structure_is_from": "the Materials Project"}, {"formula": "Te", "share_of_atoms": 0.067}], "energy_above_that_mixture_meV_per_atom": 23}, "structure": {"cell": {"a": 5.65, "b": 3.903, "c": 6.679, "beta": 90.47}, "sites": [["Ni", "1a", 0, 0, 0], ["Cr", "1f", 0, 0.5, 0.5], ["Te", "2m", 0.2632, 0, 0.3333], ["Te", "2n", 0.2315, 0.5, 0.8508]], "relaxed_in": "r²SCAN+rVV10", "before_relaxation": {"source": "a calculated one from the Alexandria database", "space_group": "P2/m", "cell": {"a": 5.761, "b": 3.887, "c": 6.724, "beta": 91.88}, "sites": [["Ni", "1a", 0, 0, 0], ["Cr", "1f", 0, 0.5, 0.5], ["Te", "2m", 0.2613, 0, 0.3403], ["Te", "2n", 0.2305, 0.5, 0.8515]]}}, "notes_on_the_results": {"notes": ["Through its 6 Te, Ni shares edges with 2 Ni and 4 Cr. Through its 6 Te, Cr shares edges with 4 Ni and 2 Cr.", "The strongest bonds, judged by their lengths, form layers, and the shortest contact between those is Te–Te at 3.47 Å.", "The formation energy is relative to ferromagnetic fcc Ni, antiferromagnetic bcc Cr and trigonal Te."]}, "run_times": {"relaxation_and_ground_state": ["The learned potential PET-OMat, first guess at the structure, which DFT may not use (6 atoms): 9 s on 4 vCPUs (AMD EPYC).", "r²SCAN+rVV10 single point, 2 runs (6 atoms): 11 s (60 k-points, spin-polarised) and 12 s (280 k-points, light settings) on 4 vCPUs (AMD EPYC).", "r²SCAN+rVV10 single point, 12 runs (spin-polarised, light settings): from 9 s (6 atoms, 280 k-points) to 19 s (12 atoms, 144 k-points) on 16 vCPUs (AMD EPYC), summing to 2.5 min.", "r²SCAN+rVV10 relaxation, 3 runs (spin-polarised): from 25 s (6 atoms, 280 k-points, 8 steps) to 52 s (12 atoms, 294 k-points, 5 steps) on 16 vCPUs (AMD EPYC), summing to 1.7 min.", "r²SCAN+rVV10 single point with band energies (12 atoms, 294 k-points, bands at 228 k-points, spin-polarised): 36 s on 16 vCPUs (AMD EPYC).", "r²SCAN+rVV10 single point with density of states (12 atoms, 72 k-points, 576-point k-mesh for the density of states, spin-polarised): 35 s on 16 vCPUs (AMD EPYC).", "r²SCAN+rVV10+SOC single point with density of states (12 atoms, 72 k-points, 576-point k-mesh for the density of states): 87 s on 16 vCPUs (AMD EPYC).", "Together these used 1.9 vCPU-hours."]}}